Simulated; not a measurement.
{"formula": "Cs10Te4S", "space_group": "I4/m", "property": "Bader charges", "method": {"name": "r²SCAN+rVV10, with Bader's analysis of the density", "program": "our DFT code", "known_error": "In our tests on over 100 crystals, our DFT code's and VASP's mean charges of an element differed by 0.01 e in the median, and by about 0.3 e at most, in perchlorates, where our DFT code's match a calculation with all the electrons."}, "notes": ["A Bader charge is not an oxidation state: in a salt it's usually smaller, and in an alloy it also counts how the atoms share the space.", "Our own script averages the atoms' charges, and gives any maximum of the density on a bond between two like atoms of a non-metal or metalloid to those atoms.", "The values leave out spin–orbit coupling.", "The remaining notes are on the crystal's structure and ground state.", "The gap in r²SCAN+rVV10 is typically 20 to 30% too narrow, by our tests.", "With spin–orbit coupling a gap in r²SCAN+rVV10 is usually too narrow, so it needn't be nearer the real one than the gap without."], "values": {"mean_charges_e": {"Cs": 0.74, "Te": -1.47, "S": -1.52}, "mean_basin_volumes_Å3": {"Cs": 42.8, "Te": 65.8, "S": 46.1}}, "structure": {"cell": {"a": 13.737, "c": 8.715}, "sites": [["Cs", "4d", 0, 0.5, 0.25], ["Cs", "16i", 0.0948, 0.1906, 0.2363], ["Te", "8h", 0.2039, 0.3986, 0], ["S", "2a", 0, 0, 0]], "relaxed_in": "r²SCAN+rVV10", "starting_structure": "a calculated one from the Alexandria database"}, "ground_state": {"method": "r²SCAN+rVV10", "program": "our DFT code", "energy_above_hull_meV_per_atom": 27, "magnetic_order": "none"}, "notes_on_the_results": {"notes": ["The basins leave out 10% of the cell, where the density is under 0.001 electrons per bohr³."]}, "run_times": {"this_property": ["Our DFT code, r²SCAN+rVV10 single point with Bader charges (15 atoms, 45 k-points): 84 s on 4 vCPUs (Intel Xeon)."]}}